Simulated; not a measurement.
{"formula": "Cs2Cu3ZrF12", "space_group": "R-3m", "property": "dielectric response", "method": {"name": "r²SCAN finite displacements for the vibrations and the Born charges, by forces and Berry phases, and HSE06 perturbation theory for the electronic permittivity, at 0 K, in its magnetic order and averaged over that order's domains", "program": "dft", "known_error": "In our tests of this method on magnetic insulators in which HSE06 gave a value, most of them with a U, the electronic permittivity was typically 5% from the measured one (12 crystals, whose mean errors reached 10%), and the static one typically 7% (15, many measured at room temperature, whose mean errors reached 21%)."}, "notes": ["Perturbation theory here doesn't take r²SCAN with spin, so the electronic permittivity is HSE06's, on the same structure.", "The indices and the reflectance, at normal incidence, hold well below the gap and above the vibrations, and the polarisability is by Clausius and Mossotti's relation. A single permittivity is a mean over directions, and the single index and the reflectance follow from the mean electronic permittivity. The principal indices are listed lowest first, and the birefringence is their spread.", "Tensors have x along a and y in the plane of a and b, and a Born tensor is that of the atom at its site's listed position, with a row for each direction of the field. An element's sites are numbered in the structure's order.", "The listed frequencies are harmonic, at Γ and transverse, with each degenerate set given once. Stability away from Γ wasn't calculated.", "The remaining notes are on the crystal's structure and ground state.", "r²SCAN can choose the wrong magnetic order, or give one to a crystal that really has none."], "caution": "Some of these results are doubtful; see the notes after them.", "values": {"static_permittivity": 11.3, "electronic_permittivity": 2.2, "ionic_permittivity": 9.08, "refractive_index": 1.48, "principal_refractive_indices": [1.452, 1.498, 1.498], "birefringence": 0.046, "reflectance_below_the_gap": 0.038, "electronic_polarisability_Å3_per_formula_unit": 20.6, "static_permittivity_tensor": [[11.3, 0, 0], [0, 11.3, 0], [0, 0, 11.2]], "electronic_permittivity_tensor": [[2.25, 0, 0], [0, 2.25, 0], [0, 0, 2.11]], "born_charges_e": [{"site": "Cs", "mean": 1.3, "tensor": [[1.32, 0, 0], [0, 1.32, 0], [0, 0, 1.26]]}, {"site": "Cu", "mean": 2.14, "tensor": [[2.36, 0, 0], [0, 2.3, -0.04], [0, 0, 1.77]]}, {"site": "Zr", "mean": 4.5, "tensor": [[4.43, 0, 0], [0, 4.43, 0], [0, 0, 4.63]]}, {"site": "F1", "mean": -1.05, "tensor": [[-1.0, -0.43, -0.1], [-0.43, -1.5, 0.05], [-0.08, 0.05, -0.66]]}, {"site": "F2", "mean": -1.2, "tensor": [[-1.27, 0.3, 0.49], [0.3, -0.92, -0.28], [0.5, -0.29, -1.42]]}], "infrared_active_frequencies_cm-1": [38, 39, 70, 94, 123, 139, 154, 165, 200, 214, 230, 268, 349, 392, 493, 494, 540], "permittivity_that_each_adds": [4.87, 1.51, 0.04, 0.0, 0.25, 0.37, 0.94, 0.11, 0.09, 0.05, 0.09, 0.0, 0.04, 0.12, 0.13, 0.3, 0.18], "other_optical_frequencies_cm-1": [38, 39, 52, 78, 109, 118, 127, 167, 207, 230, 243, 329, 358, 457, 553, 572, 577], "highest_polar_longitudinal_frequency_cm-1": 603}, "structure": {"cell": {"a": 7.138, "c": 20.57}, "sites": [["Cs", "6c", 0, 0, 0.396], ["Cu", "9d", 0.5, 0, 0.5], ["Zr", "3a", 0, 0, 0], ["F", "18h", 0.1299, 0.8701, 0.18], ["F", "18h", 0.1357, 0.8643, 0.9457]], "relaxed_in": "r²SCAN", "starting_structure": "a measured one from the Crystallography Open Database"}, "ground_state": {"method": "r²SCAN", "program": "dft", "energy_above_hull_meV_per_atom": 3, "magnetic_order": "ferrimagnetic", "kind_of_order_is_decided_in_this_method": false}, "notes_on_the_results": {"notes": ["Of the 9.08 that the ions add to the mean permittivity, 4.87 comes from the vibration at 38 cm⁻¹ (kinetic energy 61% Cs and 25% F), 1.51 from that at 39 cm⁻¹ (65% Cs, 17% F and 10% Cu) and 0.94 from that at 154 cm⁻¹ (59% F, 27% Zr and 14% Cu). The polar vibrations' mean frequency, weighted by what each adds and taken over inverse squares, is 46 cm⁻¹.", "The lowest optical vibration's kinetic energy is 100% F, and the highest one's 100% F.", "Where the gap without exact exchange is narrow or closed, as it is here, HSE06's electronic permittivity can be far off.", "The structure's symmetry forbids piezoelectricity.", "For comparison, the crystal was relaxed again and calculated wholly in PBEsol, with a U of 7 eV on Cu. Its volume there is 0.1% smaller. Its gap on the k-mesh is then 3.06 eV. That gives a mean electronic permittivity of 2.42 and no firm static one, with the lowest vibration at 29 cm⁻¹. That relaxation, and any run in PBEsol with phonons or Berry phases, count in this record's times, but not in its values.", "The remaining notes are on the crystal's structure and ground state.", "The magnetic order is undecided, since the lowest states are too close to rank with confidence.", "The gap depends on the order: in r²SCAN and on the same k-points, another state, with opposed spins and no net moment, has a gap that is 0.17 eV wider.", "A non-collinear magnetic order, of which none was calculated, is likely to be lower.", "In its magnetic order, a distortion shifts atoms by up to 0.02 Å, which is averaged out in the structure that is given.", "Without a U, the gap in r²SCAN of a compound with moments on an open d shell can be several times too narrow."]}, "run_times": {"this_property": ["r²SCAN finite-difference Γ-point phonons with their ground state, 2 runs (18 atoms, spin-polarised): 8.5 min (100 k-points) and 22 min (294 k-points) on 16 vCPUs (AMD EPYC).", "r²SCAN single point with Berry-phase polarisation, 32 runs (18 atoms, 6×6×6 k-mesh, spin-polarised): 21 to 95 s each on 16 vCPUs (AMD EPYC), summing to 26 min.", "HSE06 single point (18 atoms, 3×3×3 k-mesh, spin-polarised): 48 s on 16 vCPUs (AMD EPYC).", "HSE06 DFPT permittivity and Born charges with their ground state (18 atoms, 3×3×3 k-mesh, further k-points of its own for the field's response, spin-polarised): 5.1 min on 32 vCPUs (AMD EPYC).", "PBEsol+U single point, 4 runs (18 atoms, spin-polarised): from 10 s to 19 s (both of those: 36 k-points) on 4 vCPUs (AMD EPYC), summing to 55 s.", "PBEsol+U single point (18 atoms, 135 k-points, spin-polarised): 17 s on 16 vCPUs (AMD EPYC).", "PBEsol+U search for the lowest filling of the orbitals, 2 runs (18 atoms, 2×2×2 k-mesh, spin-polarised, light settings): 11 to 30 s each on 4 vCPUs (AMD EPYC).", "PBEsol+U relaxation (18 atoms, 36 k-points, spin-polarised, 6 steps): 15 s on 16 vCPUs (AMD EPYC).", "PBEsol+U single point with band energies, 2 runs (18 atoms, 135 k-points, spin-polarised): 15 s (bands at 23 k-points) and 23 s (bands at 77 k-points) on 16 vCPUs (AMD EPYC).", "PBEsol+U DFPT Γ-point phonons, permittivity and Born charges with their ground state (18 atoms, 36 k-points, further k-points of its own for the field's response, spin-polarised): 91 s on 16 vCPUs (AMD EPYC).", "Together these used 19 vCPU-hours."]}}